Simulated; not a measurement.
{"material": "amorphous SiO₂/largely crystalline HfO₂ with an oxide layer of 75% Sr and 25% Ge", "family": "dipole layers between amorphous silica and largely crystalline hafnia", "design": {"dopant": "Ge", "codopant": "Sr", "share": 75}, "added_cations_1e14_per_cm2": {"Ge": 1.81, "Sr": 5.44}, "method": "Learned potentials made this structure. NEP89 quenched the two films, and PET-MAD relaxed them, and then, with every mass set to 25 u, melted the middle of the stack at 5000 K, held it at 3200 K for 4.5 ps, cooled it to 1400 K in 9 ps and then to 100 K, and relaxed it. r²SCAN at 500 eV (PAW, Γ point, dipole correction) then relaxed it for up to 12 steps, towards 0.12 eV/Å. Atoms tagged 0 stayed where the potentials put them, and those tagged 2 moved as one body. The undoped stacks' and crystalline oxides' values were calculated beforehand in the DFT code, with the same PAW files. A threshold shift is the vacuum step of a blank, which is the same stack with a layer of HfO₂, less this stack's.", "check_against_measurements": "This method missed its check: for six elements, differences between mean shifts were 0.32 V off, where 0.25 was allowed and predicting no change gives 0.44. That supports a large change's direction, and not its size. The other quantities are unchecked. No measured shift was compared for Ge. Measured with Sr alone, in other stacks: the most negative of five caps of unknown dose (Kirsch et al., Applied Physics Letters, 2008), whose shifts were 0.25 to 0.6 V in size (Sivasubramani et al., VLSI Symposium 2007).", "limits": "There is no silicon channel, gate metal or fixed charge, and the layer was put at the interface by hand. The potentials have no explicit long-range electrostatics. PET-MAD's energies favour large dipoles more than r²SCAN's do, so it probably exaggerates differences between layers. The slab's free faces can set its gap. The melt's height is fixed by an assumed volume for each oxide, which the added thickness mostly repeats.", "note": "This is one small glass. Its step scatters from glass to glass by 0.6 to 1.2 V, depending on the layer, so only the mean of many is a prediction. A state's shares are as the DFT code divides it among the atoms, and another division would give other shares.", "zero_of_the_shifts": "The blank only adds HfO₂ to HfO₂, which should shift nothing, yet its vacuum step lies 0.26 ± 0.05 V from that of the stack with no layer, for an unknown cause. So the zero of these shifts is unsure by about that much, and those from the blank were mostly more negative than the measured ones.", "threshold_shift_of_all_cells_V": {"mean": -0.923, "standard_error": 0.083, "cells": 128, "mean_from_the_stack_with_no_layer": -0.659}, "r2SCAN": {"vacuum_step_hafnia_less_silica_eV": 0.553, "slab_gap_eV": 3.441, "highest_filled_state_shares": {"O": 0.93, "Si": 0.0, "Hf": 0.07, "Sr": 0.0, "Ge": 0.0}, "lowest_empty_state_shares": {"O": 0.62, "Si": 0.08, "Hf": 0.12, "Sr": 0.08, "Ge": 0.1}, "threshold_shift_V": -1.007, "largest_force_left_eV_per_angstrom": 0.099, "dopants": {"Ge": {"effective_coordination_number": 3.95, "oxygen_bond_angstrom": 1.75, "share_of_its_oxygens_on_Si": 0.5, "share_of_its_oxygens_on_Hf": 0.62}, "Sr": {"effective_coordination_number": 5.48, "oxygen_bond_angstrom": 2.547, "share_of_its_oxygens_on_Si": 0.62, "share_of_its_oxygens_on_Hf": 0.5}}, "Si_O_Si_bridges": 41, "oxygens_on_one_Si": 14, "O_O_bonds": 0}, "structure_from_the_learned_potentials": {"cell_angstrom": [10.5, 10.5, 30.0], "elements": "O O Si Si Si O O O Si O O Si O O Si O Si O Si Si O O O O O Si O Si O O O O Si O Si Si O O Si O O O O Si O O O O O O Si O O Si O O O O O O Si O Si O Si Si O O O Si Si O O O O O O O Hf O O Hf O Hf O Hf Hf O Hf O Hf Hf O O Hf O O O Hf O O O O O O Hf O O Hf O O Hf O O Hf O Hf O Hf O Hf Hf Hf O Hf O Hf O O O Hf O O O O O O O O O Hf O O Hf Sr O Ge Sr O Ge O O Sr O O O Sr Sr O O O Sr", "tags": "111000111001100110111010000111100000001000100111101011110011111010111000221111211121221112211211222122211221112111112111122122111212121122111112111111111111111111", "positions_angstrom": [[4.323, 9.186, 13.217], [9.131, 10.5, 11.494], [1.265, 7.127, 11.317], [5.177, 0.056, 7.227], [10.236, 8.836, 7.613], [8.065, 0.122, 8.926], [3.455, 4.116, 12.685], [3.261, 10.213, 10.893], [6.936, 6.375, 13.482], [1.141, 4.42, 8.007], [4.697, 5.555, 6.047], [2.418, 2.807, 12.364], [9.042, 2.567, 10.397], [2.021, 5.082, 5.642], [1.091, 3.98, 6.44], [2.727, 7.787, 11.557], [2.499, 6.781, 17.019], [6.965, 6.523, 7.19], [10.333, 9.774, 10.672], [4.878, 5.19, 9.779], [1.116, 6.332, 9.849], [5.476, 10.496, 8.79], [8.06, 6.777, 9.592], [4.266, 1.364, 6.828], [8.49, 2.088, 7.198], [3.159, 6.142, 6.172], [2.283, 10.496, 5.857], [6.71, 10.376, 9.808], [0.774, 6.122, 12.434], [0.894, 0.482, 10.646], [1.349, 6.769, 18.306], [9.384, 10.019, 6.817], [2.674, 8.983, 6.37], [4.204, 9.258, 6.948], [2.622, 1.268, 6.84], [8.585, 3.684, 6.854], [8.774, 4.814, 8.034], [2.877, 6.382, 7.76], [2.369, 0.867, 10.103], [6.706, 0.15, 6.621], [2.934, 7.616, 5.489], [1.292, 8.655, 7.202], [8.269, 2.044, 12.88], [8.154, 0.487, 7.348], [1.854, 2.555, 6.262], [0.174, 8.383, 11.46], [3.28, 4.913, 9.756], [6.72, 8.911, 10.483], [5.518, 4.373, 11.006], [9.471, 7.399, 7.42], [5.08, 4.069, 12.53], [7.084, 4.106, 6.263], [7.226, 6.709, 11.911], [8.373, 1.482, 11.279], [6.822, 1.059, 10.894], [1.792, 9.628, 13.29], [10.009, 3.853, 6.008], [5.543, 4.683, 8.41], [2.639, 1.869, 13.668], [9.261, 5.358, 17.249], [5.737, 9.263, 14.048], [5.364, 6.735, 9.987], [2.979, 9.274, 12.256], [2.164, 1.002, 8.4], [6.794, 7.311, 10.485], [2.068, 5.464, 8.823], [0.876, 3.232, 12.411], [2.801, 2.255, 10.834], [8.299, 5.855, 14.127], [8.352, 6.4, 8.053], [6.032, 5.204, 6.937], [10.206, 9.215, 9.194], [9.369, 3.307, 22.867], [1.863, 10.167, 22.248], [10.344, 0.721, 18.535], [4.744, 1.53, 20.897], [4.854, 3.541, 19.387], [7.494, 2.45, 17.704], [3.306, 8.568, 22.696], [6.393, 7.777, 14.118], [5.4, 9.46, 19.889], [6.624, 0.764, 16.793], [9.948, 8.651, 24.511], [5.925, 3.343, 21.651], [1.894, 1.572, 24.173], [3.075, 1.531, 22.51], [3.726, 8.973, 18.998], [4.861, 5.536, 21.427], [9.572, 10.007, 16.968], [4.123, 3.349, 22.663], [8.681, 1.388, 22.662], [0.812, 0.105, 20.495], [0.293, 8.796, 20.134], [6.805, 4.724, 23.407], [6.02, 10.475, 21.603], [1.582, 6.435, 15.744], [9.76, 7.001, 22.626], [7.207, 7.714, 24.438], [5.931, 6.588, 23.486], [9.857, 8.076, 16.538], [9.874, 10.142, 22.372], [1.499, 3.523, 22.373], [1.975, 8.619, 24.327], [6.745, 2.138, 22.889], [9.558, 6.888, 19.273], [0.62, 6.894, 24.087], [1.717, 6.783, 22.388], [2.175, 1.796, 20.729], [6.357, 7.59, 20.407], [2.303, 5.208, 20.506], [1.886, 4.998, 24.396], [3.693, 1.868, 18.994], [10.062, 1.728, 20.903], [9.807, 3.324, 18.894], [8.556, 1.634, 19.19], [7.434, 1.268, 20.715], [8.714, 5.211, 22.628], [7.648, 8.976, 20.968], [0.814, 3.426, 20.403], [2.876, 2.041, 16.832], [0.842, 6.979, 20.504], [3.018, 5.144, 22.687], [0.506, 3.356, 24.067], [4.66, 7.161, 19.149], [8.376, 8.51, 23.033], [9.89, 1.391, 24.355], [0.958, 2.099, 17.269], [10.146, 5.142, 20.864], [7.699, 4.131, 20.886], [7.374, 10.304, 23.031], [4.026, 5.312, 19.424], [9.91, 5.182, 24.408], [8.426, 0.188, 15.605], [5.391, 8.359, 22.249], [7.406, 6.745, 22.008], [2.814, 8.215, 20.676], [3.936, 6.734, 23.748], [4.302, 10.492, 22.934], [3.132, 8.278, 17.104], [7.93, 10.404, 18.152], [8.587, 5.06, 19.321], [6.569, 2.136, 15.227], [2.446, 0.049, 19.07], [0.682, 10.241, 23.961], [8.425, 3.824, 15.676], [5.521, 9.892, 15.52], [6.704, 1.564, 13.599], [2.571, 4.077, 15.216], [0.292, 3.103, 15.76], [10.166, 6.766, 17.617], [6.988, 6.144, 19.151], [1.949, 3.206, 18.76], [9.743, 4.575, 11.286], [4.926, 0.704, 17.9], [6.648, 10.356, 13.254], [5.494, 2.556, 12.843], [3.084, 10.488, 15.434], [0.203, 1.215, 13.777], [0.709, 0.34, 16.124], [5.759, 5.194, 13.518], [3.447, 5.518, 17.39], [10.457, 7.474, 14.164]]}, "structure_after_r2SCAN": {"cell_angstrom": [10.5, 10.5, 30.0], "elements": "O O Si Si Si O O O Si O O Si O O Si O Si O Si Si O O O O O Si O Si O O O O Si O Si Si O O Si O O O O Si O O O O O O Si O O Si O O O O O O Si O Si O Si Si O O O Si Si O O O O O O O Hf O O Hf O Hf O Hf Hf O Hf O Hf Hf O O Hf O O O Hf O O O O O O Hf O O Hf O O Hf O O Hf O Hf O Hf O Hf Hf Hf O Hf O Hf O O O Hf O O O O O O O O O Hf O O Hf Sr O Ge Sr O Ge O O Sr O O O Sr Sr O O O Sr", "tags": "111000111001100110111010000111100000001000100111101011110011111010111000221111211121221112211211222122211221112111112111122122111212121122111112111111111111111111", "positions_angstrom": [[4.272, 9.03, 13.144], [9.112, 10.497, 11.516], [1.2, 7.103, 11.266], [5.177, 0.056, 7.227], [10.236, 8.836, 7.613], [8.065, 0.122, 8.926], [3.415, 4.055, 12.677], [3.239, 10.201, 10.873], [6.89, 6.267, 13.434], [1.141, 4.42, 8.007], [4.697, 5.555, 6.047], [2.362, 2.762, 12.351], [9.002, 2.581, 10.487], [2.021, 5.082, 5.642], [1.091, 3.98, 6.44], [2.658, 7.773, 11.461], [2.148, 6.705, 16.911], [6.965, 6.523, 7.19], [10.301, 9.759, 10.68], [4.858, 5.176, 9.774], [1.091, 6.349, 9.792], [5.476, 10.496, 8.79], [8.032, 6.787, 9.58], [4.266, 1.364, 6.828], [8.49, 2.088, 7.198], [3.159, 6.142, 6.172], [2.283, 10.496, 5.857], [6.708, 10.358, 9.8], [0.729, 6.102, 12.39], [0.866, 0.461, 10.642], [0.921, 6.664, 18.116], [9.384, 10.019, 6.817], [2.674, 8.983, 6.37], [4.204, 9.258, 6.948], [2.622, 1.268, 6.84], [8.585, 3.684, 6.854], [8.774, 4.814, 8.034], [2.877, 6.382, 7.76], [2.339, 0.849, 10.096], [6.706, 0.15, 6.621], [2.934, 7.616, 5.489], [1.292, 8.655, 7.202], [8.148, 1.978, 12.929], [8.154, 0.487, 7.348], [1.854, 2.555, 6.262], [0.093, 8.348, 11.444], [3.263, 4.894, 9.751], [6.708, 8.894, 10.464], [5.486, 4.351, 10.995], [9.471, 7.399, 7.42], [5.032, 3.969, 12.499], [7.084, 4.106, 6.263], [7.139, 6.669, 11.876], [8.322, 1.468, 11.324], [6.798, 1.023, 10.897], [1.745, 9.58, 13.23], [10.009, 3.853, 6.008], [5.543, 4.683, 8.41], [2.576, 1.781, 13.615], [8.837, 5.312, 17.118], [5.648, 9.121, 14.022], [5.32, 6.732, 9.952], [2.935, 9.223, 12.205], [2.164, 1.002, 8.4], [6.751, 7.296, 10.457], [2.068, 5.464, 8.823], [0.832, 3.225, 12.453], [2.736, 2.247, 10.812], [8.296, 5.716, 13.958], [8.352, 6.4, 8.053], [6.032, 5.204, 6.937], [10.206, 9.215, 9.194], [9.029, 3.214, 22.739], [1.523, 10.074, 22.121], [10.059, 0.659, 18.414], [4.4, 1.441, 20.78], [4.542, 3.456, 19.274], [7.154, 2.403, 17.657], [2.966, 8.474, 22.569], [6.336, 7.642, 14.12], [5.075, 9.393, 19.764], [6.327, 0.717, 16.756], [9.607, 8.558, 24.384], [5.596, 3.27, 21.559], [1.554, 1.479, 24.046], [2.734, 1.438, 22.383], [3.397, 8.887, 18.905], [4.524, 5.453, 21.32], [9.312, 9.974, 16.846], [3.783, 3.256, 22.535], [8.34, 1.295, 22.535], [0.485, 0.004, 20.368], [0.006, 8.7, 19.92], [6.464, 4.63, 23.28], [5.678, 10.384, 21.489], [1.391, 6.378, 15.538], [9.42, 6.908, 22.498], [6.866, 7.621, 24.31], [5.591, 6.494, 23.359], [9.49, 8.023, 16.401], [9.534, 10.049, 22.244], [1.158, 3.43, 22.246], [1.634, 8.526, 24.199], [6.401, 2.038, 22.763], [9.14, 6.811, 19.188], [0.28, 6.8, 23.959], [1.377, 6.69, 22.26], [1.824, 1.709, 20.608], [6.029, 7.511, 20.288], [1.972, 5.142, 20.353], [1.546, 4.905, 24.268], [3.381, 1.796, 18.911], [9.721, 1.641, 20.773], [9.495, 3.252, 18.757], [8.255, 1.554, 19.101], [7.103, 1.156, 20.593], [8.373, 5.118, 22.5], [7.325, 8.883, 20.845], [0.484, 3.347, 20.276], [2.609, 2.004, 16.715], [0.493, 6.871, 20.38], [2.677, 5.051, 22.56], [0.166, 3.262, 23.94], [4.339, 7.095, 19.028], [8.036, 8.417, 22.906], [9.549, 1.297, 24.227], [0.704, 2.01, 17.152], [9.8, 5.054, 20.733], [7.382, 4.006, 20.769], [7.033, 10.211, 22.903], [3.742, 5.239, 19.32], [9.57, 5.088, 24.28], [8.242, 0.322, 15.522], [5.05, 8.266, 22.122], [7.06, 6.646, 21.877], [2.488, 8.123, 20.564], [3.595, 6.641, 23.621], [3.961, 10.398, 22.807], [2.782, 8.198, 17.026], [7.652, 10.332, 18.034], [8.215, 4.947, 19.198], [6.23, 2.037, 15.157], [2.147, -0.021, 18.955], [0.341, 10.147, 23.833], [8.183, 3.666, 15.581], [5.385, 9.737, 15.485], [6.559, 1.43, 13.575], [2.336, 4.048, 15.143], [0.056, 3.008, 15.634], [9.71, 6.731, 17.527], [6.578, 5.977, 19.064], [1.65, 3.111, 18.656], [9.56, 4.565, 11.58], [4.593, 0.627, 17.757], [6.561, 10.221, 13.232], [5.435, 2.438, 12.7], [2.944, 10.419, 15.433], [0.12, 1.154, 13.728], [0.509, 0.223, 16.03], [5.76, 5.052, 13.503], [3.082, 5.442, 17.324], [10.355, 7.481, 14.084]]}, "run_times": ["melt and quench of 2 cells with the learned potential PET-MAD, 64 runs (162 atoms): 2,434 to 6,188 s each on 4 vCPUs (AMD EPYC, Intel Xeon).", "r²SCAN relaxation, 128 runs (162 atoms): 106 to 1,242 s each on 16 vCPUs (AMD EPYC, Intel Xeon).", "HSE06 single point, 4 runs (162 atoms): 413 to 866 s each on 16 vCPUs (AMD EPYC, Intel Xeon)."]}